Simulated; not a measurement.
{"formula": "AgGaSnSe4", "space_group": "I-4", "property": "spin–orbit splittings at the band edges", "method": {"name": "r²SCAN with spin–orbit coupling", "program": "dft", "known_error": "In our tests on 11 semiconductors with no atom heavier than tellurium, r²SCAN's split-off energies were typically 5% under the measured ones (in Carrier and Wei, arXiv:cond-mat/0403409), while its gaps are usually too narrow, and its spin splittings have had only one test against measurement (Sakano et al., arXiv:1205.3005)."}, "notes": ["The bands, and so the gap, were made self-consistent with spin–orbit coupling, with no atom moved.", "The remaining notes are on the crystal's structure and ground state.", "r²SCAN+rVV10 puts Cu's and Ag's filled d levels too high, so such a compound's gap is typically 0.6 to 1.1 eV too narrow, and can close."], "structure": {"cell": {"a": 5.834, "c": 10.883}, "sites": [["Ag", "2a", 0, 0, 0], ["Ga", "2b", 0, 0, 0.5], ["Sn", "2c", 0, 0.5, 0.25], ["Se", "8g", 0.2153, 0.2519, 0.6329]], "relaxed_in": "r²SCAN+rVV10", "starting_structure": "a calculated one from the Materials Project"}, "values": {"r²SCAN_gap_without_the_coupling_eV": 1.24, "r²SCAN_gap_with_the_coupling_eV": 1.14, "valence_top_at": "Γ", "conduction_bottom_at": "Γ", "valence_split_off_energy_eV": 0.28, "valence_spin_splitting_meV": 0, "valence_spin_splitting_coefficient_α_eV_Å": "under 0.05", "conduction_spin_splitting_meV": 0, "conduction_spin_splitting_coefficient_α_eV_Å": 0.11}, "measured": ["Measured on AgGaSnSe4 (tetragonal): band gap 1.7 eV."], "ground_state": {"method": "r²SCAN+rVV10", "program": "dft", "energy_above_hull_meV_per_atom": 10, "magnetic_order": "none"}, "notes_on_the_results": {"notes": ["Without the coupling, the valence edge at Γ has three levels within 16 meV. With it, the second pair of levels there lies 12 meV lower than the first, and the third 284 meV lower. That fits one threefold level which the crystal field has split, with a split-off energy of 278 meV, though the levels' orbitals weren't examined.", "Without the coupling, the conduction edge isn't a threefold level that lies clear of the other bands, so it gets no split-off energy.", "Spins at the valence edge: the band's two branches lie within 1 meV of each other. Near Γ they have no splitting that is linear in k, or one with a coefficient under 0.05 eV Å. The fit gives about 0.025, which is too small to be resolved here.", "Spins at the conduction edge: the band's two branches lie within 1 meV of each other. Near Γ they part by 2αk, with a linear coefficient α of 0.11 eV Å across [0 0 1] and next to nothing along it. The spins turn the opposite way to k as k goes round the point, in Dresselhaus's pattern. Their component along any one axis makes up at most 50% of their squared length, with each direction of k weighted by its splitting squared. Rashba's pattern makes up 0% of the spins' squared length, with the same weights."]}, "run_times": {"this_property": ["r²SCAN single point, 2 runs (7 atoms): 11 s (4×4×4 k-mesh) and 13 s (200 k-points) on 4 vCPUs (AMD EPYC).", "r²SCAN single point with band energies, 2 runs (7 atoms, 4×4×4 k-mesh): 9 s (bands at 18 k-points) and 15 s (bands at 62 k-points) on 4 vCPUs (AMD EPYC).", "r²SCAN+SOC single point with band energies (7 atoms, 4×4×4 k-mesh, with a search for the band edges over many further k-points): 18 s on 16 vCPUs (AMD EPYC).", "Together these used 8.0 vCPU-minutes."]}}